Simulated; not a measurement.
{"formula": "Tb3Tl5", "space_group": "Cmcm", "property": "relaxed structure and formation energy", "method": {"name": "r²SCAN", "program": "our DFT code", "known_error": "On compounds of trivalent lanthanides with 4f in the core in our tests, it missed measured volumes by 1.5% and five formation enthalpies by 0.1 eV per atom on average. Its competing phases and elements may have used one too. Put on one zero, their energies agreed within 0.13 meV per atom in nine of ten, but about one magnetic run in fifty ended in another state."}, "notes": ["The values with spin–orbit coupling rest on a further run, with no atom moved. All the others leave it out. In our tests on six compounds, our DFT code and VASP differed by 0.01 eV per atom on average in the coupling's effect on the formation energy. The coupling's change in the states at the Fermi level is from a coarse mesh of k-points, which in our tests left it up to 0.06 per eV per atom off.", "The hull is built from a list of measured and predicted phases of these elements, in the same method. Most of those were relaxed by a learned potential and then loosely by DFT, which in a few left the potential's cell as it was.", "The states at the Fermi level are averaged over about 0.1 eV.", "A label such as Tb1 counts that element's sites, in the structure's order.", "The formation energy is relative to hcp Tb (taken without spin, though weak 5d moments would lower it by about 20 meV per atom) and hcp Tl.", "Tb is calculated as trivalent, with its 4f electrons held in the core, so their moment and levels are left out. Its PAW file is pslibrary's, regenerated with an added f projector that was set by agreement with VASP.", "Holding 4f in the core leaves false steps in formation energy from one lanthanide to the next. The energy above the hull mostly cancels these steps. A frozen 4f shell overstates the lanthanides' contraction. In our r²SCAN tests against measured cells, insulators' volumes were typically 2% too large with Pr or Nd and 1 to 2% too small with Dy to Tm, against 0.5% too large with Y, La or Lu.", "Its values with spin–orbit coupling are our DFT code's without it, plus the changes that VASP finds in r²SCAN, since our DFT code can't add it with our PAW files that hold 4f electrons in the core."], "values": {"formation_energy_eV_per_atom": -0.431, "energy_above_hull_meV_per_atom": 0, "band_gap_eV": 0.0, "states_at_fermi_level_per_eV_per_atom": 0.48, "unenhanced_sommerfeld_coefficient_mJ_per_K2_per_mol_of_atoms": 1.13, "density_g_per_cm3": 11.68, "volume_Å3_per_atom": 26.63, "magnetic_order_without_4f_moments": "none", "formation_energy_with_spin_orbit_eV_per_atom": -0.473, "band_gap_with_spin_orbit_eV": 0.0, "states_at_fermi_level_with_spin_orbit_per_eV_per_atom": 0.47, "dimensions_of_bonding": 3, "is_polar": false, "nearest_neighbours_Å": {"Tb–Tl": 3.09, "Tl–Tl": 3.12}, "neighbours": {"Tb1": "9 Tl at 3.09 to 3.44 Å", "Tb2": "10 Tl at 3.20 to 3.54 Å", "Tl1": "5 Tb (1 at 3.14 and 4 at 3.33 Å) and 6 Tl (2 at 3.21 and 4 at 3.29 Å)", "Tl2": "6 Tb at 3.09 to 3.39 Å and 4 Tl (2 at 3.12, 1 at 3.28 and 1 at 3.29 Å)", "Tl3": "4 Tl (2 at 3.12, 1 at 3.21 and 1 at 3.29 Å) and 6 Tb at 3.14 to 3.54 Å"}, "lowest_mixture_of_other_formulas": [{"formula": "TbTl2", "space_group": "Cmmm", "share_of_atoms": 0.562, "formation_energy_eV_per_atom": -0.386, "structure_is_from": "OQMD"}, {"formula": "Tb3Tl4", "space_group": "R-3", "share_of_atoms": 0.438, "formation_energy_eV_per_atom": -0.448, "structure_is_from": "Alexandria"}], "energy_above_that_mixture_meV_per_atom": -17}, "structure": {"cell": {"a": 10.028, "b": 8.118, "c": 10.469}, "sites": [["Tb", "4c", 0, 0.1184, 0.25], ["Tb", "8e", 0.2954, 0, 0], ["Tl", "4c", 0, 0.505, 0.25], ["Tl", "8f", 0, 0.1956, 0.5389], ["Tl", "8g", 0.22, 0.7928, 0.25]], "relaxed_in": "r²SCAN", "before_relaxation": {"source": "a calculated one from the Materials Project", "space_group": "Cmcm", "cell": {"a": 10.364, "b": 8.048, "c": 10.575}, "sites": [["Tb", "4c", 0, 0.1142, 0.25], ["Tb", "8e", 0.2937, 0, 0], ["Tl", "4c", 0, 0.4973, 0.25], ["Tl", "8f", 0, 0.2, 0.5456], ["Tl", "8g", 0.2291, 0.7826, 0.25]]}}, "notes_on_the_results": {"notes": ["DFT reaches this structure both by itself and after a learned potential has taken the relaxation's first steps. No distortion of lower symmetry was looked for, except any that an order of spins or orbitals brings, so the crystal may be unstable against one.", "Another structure of this formula, one built by analogy with a form of Tb₃Ga₅, in space group Pnma, lies 3 meV per atom below the crystal, which counts as a tie, and has nearly the same volume.", "No lower state came from starting with parallel or opposed spins."]}, "run_times": {"relaxation_and_ground_state": ["The learned potential PET-OMat, first guess at the structure, which DFT may not use (16 atoms): 11 s on 4 vCPUs (AMD EPYC).", "Our DFT code, r²SCAN single point, 3 runs (16 atoms): from 17 s (96 k-points, light settings) to 27 s (32 k-points, spin-polarised) on 4 vCPUs (AMD EPYC), summing to 69 s.", "Our DFT code, r²SCAN single point, 9 runs: from 12 s to 35 s (both of those: 16 atoms, 96 k-points, spin-polarised, light settings) on 16 vCPUs (AMD EPYC), summing to 2.9 min.", "Our DFT code, r²SCAN relaxation, 2 runs (16 atoms, 6 steps): 10 s (32 k-points) and 17 s (96 k-points) on 16 vCPUs (AMD EPYC).", "Our DFT code, r²SCAN single point with band energies (16 atoms, 108 k-points, bands at 109 k-points): 19 s on 16 vCPUs (AMD EPYC)."]}}